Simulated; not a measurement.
{"formula": "NaVO(PO4)", "space_group": "P2_1/c", "property": "altermagnetism and spin splitting", "method": {"name": "r²SCAN+U (U = 1 eV on V)", "program": "dft", "known_error": "Its classing of a given order agreed with a second analysis for all 137 antiferromagnets in our tests, so it is as sure as the calculated order and structure."}, "notes": ["The remaining notes are on the crystal's structure and ground state.", "r²SCAN+U can choose the wrong magnetic order, or give one to a crystal that really has none.", "A U can give moments to a compound with one d electron that really has none, as it does the metal SrVO₃, and VO₂, whose ions really pair."], "values": {"is_altermagnet": false, "largest_spin_moment_within_a_sphere_μB": 0.74, "best_other_order_less_best_altermagnet_meV_per_magnetic_atom": -4.0}, "structure": {"cell": {"a": 6.525, "b": 8.452, "c": 7.029, "beta": 114.88}, "sites": [["Na", "4e", 0.2447, 0.0842, 0.221], ["V", "4e", 0.2542, 0.7608, 0.477], ["P", "4e", 0.2497, 0.0672, 0.7485], ["O", "4e", 0.0623, 0.1724, 0.5914], ["O", "4e", 0.1549, 0.5376, 0.3736], ["O", "4e", 0.2482, 0.6825, 0.7495], ["O", "4e", 0.3564, 0.5361, 0.1325], ["O", "4e", 0.4278, 0.1818, 0.8987]], "relaxed_in": "r²SCAN+U (U = 1 eV on V)", "starting_structure": "a measured one from the Crystallography Open Database"}, "ground_state": {"method": "r²SCAN+U", "program": "dft", "energy_above_hull_meV_per_atom": 0, "magnetic_order": "antiferromagnetic"}, "notes_on_the_results": {"notes": ["In the calculated order, spins are parallel out to 3.52 Å, and opposed in all of the V–V pairs at 5.09 Å and in all at 5.32 Å. The real crystal's pattern can be another.", "It isn't an altermagnet, since an inversion takes one spin's atoms to the other's, which makes the two spins' bands the same at every k-point. Of the orders that were searched, the best altermagnet lies 4 meV per V higher. That compares the best order of each sort on the structure and k-points of the search's rougher runs, and so leaves out what each gains by relaxing."]}}